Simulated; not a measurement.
{"formula": "LaCu9Al4", "space_group": "I4/mcm", "property": "relaxed structure and formation energy", "method": {"name": "r²SCAN", "program": "dft", "known_error": "On alloys and other crystals with few anions or none in our tests, it missed measured formation enthalpies by 0.05 eV per atom and volumes by 1.5% on average. Its competing phases and elements may have used any of our builds. Put on one zero, their energies agreed within 0.13 meV per atom in nine of ten, but about one magnetic run in fifty ended in another state."}, "notes": ["A learned potential took the relaxation's first steps, and DFT finished it. No distortion of lower symmetry was looked for, except any that an order of spins or orbitals brings, so the crystal may be unstable against one.", "The hull is built from a list of measured and predicted phases of these elements, in the same method. Most of those were relaxed by a learned potential and then loosely by DFT, which in a few left the potential's cell as it was.", "In our tests the cohesive energies of 22 transition metals missed by 0.4 eV per atom on average, and a compound carries its elements' errors in proportion.", "The states at the Fermi level are averaged over about 0.1 eV.", "A label such as Cu1 counts that element's sites, in the structure's order.", "The formation energy is relative to double hcp La, fcc Cu and fcc Al.", "Our list of phases has no other structure of this formula, so none was compared."], "values": {"formation_energy_eV_per_atom": -0.324, "energy_above_hull_meV_per_atom": 0, "cohesive_energy_eV_per_atom": 4.13, "band_gap_eV": 0.0, "states_at_fermi_level_per_eV_per_atom": 0.44, "unenhanced_sommerfeld_coefficient_mJ_per_K2_per_mol_of_atoms": 1.04, "density_g_per_cm3": 6.81, "volume_Å3_per_atom": 14.26, "magnetic_order": "none", "dimensions_of_bonding": 3, "is_polar": false, "nearest_neighbours_Å": {"Cu–Al": 2.47, "Cu–Cu": 2.48, "La–Al": 3.39}, "neighbours": {"La": "8 Al at 3.39 Å and 16 Cu (8 at 3.41 and 8 at 3.43 Å)", "Cu1": "8 Cu (4 at 2.48 and 4 at 2.50 Å) and 4 Al at 2.54 Å [icosahedron]", "Cu2": "6 Cu (3 at 2.50, 2 at 2.60 and 1 at 2.76 Å), 4 Al (2 at 2.57 and 2 at 2.61 Å) and 2 La at 3.41 Å", "Cu3": "4 Al (1 at 2.47, 1 at 2.48 and 2 at 2.60 Å), 6 Cu at 2.48 to 2.69 Å and 2 La at 3.43 Å", "Al": "9 Cu at 2.47 to 2.61 Å, 1 Al at 2.80 Å and 2 La at 3.39 Å"}, "lowest_mixture_of_other_formulas": [{"formula": "LaCu6Al5", "space_group": "Fddd", "share_of_atoms": 0.628, "formation_energy_eV_per_atom": -0.406, "structure_is_by_analogy": true}, {"formula": "LaCu13", "space_group": "Fm-3c", "share_of_atoms": 0.268, "formation_energy_eV_per_atom": -0.077, "structure_is_from": "the Materials Project"}, {"formula": "Cu10Al3", "space_group": "P6_3/m", "share_of_atoms": 0.105, "formation_energy_eV_per_atom": -0.188, "structure_is_by_analogy": true}], "energy_above_that_mixture_meV_per_atom": -28}, "structure": {"cell": {"a": 8.279, "c": 11.652}, "sites": [["La", "4a", 0, 0, 0.25], ["Cu", "4d", 0, 0.5, 0], ["Cu", "16k", 0.0597, 0.2045, 0], ["Cu", "16l", 0.1149, 0.6149, 0.3216], ["Al", "16l", 0.181, 0.681, 0.1201]], "relaxed_in": "r²SCAN", "before_relaxation": {"source": "a guess, made by putting other elements into another crystal's structure, and relaxing or resizing it with learned potentials", "space_group": "I4/mcm", "cell": {"a": 8.239, "c": 11.671}, "sites": [["La", "4a", 0, 0, 0.25], ["Cu", "4d", 0, 0.5, 0], ["Cu", "16k", 0.0604, 0.2049, 0], ["Cu", "16l", 0.1153, 0.6153, 0.3217], ["Al", "16l", 0.1804, 0.6804, 0.1198]]}}, "notes_on_the_results": {"notes": ["The relaxed crystal is itself among the listed phases, one built by analogy with a form of CaCu₉Al₄.", "No lower state came from starting with parallel spins."]}, "run_times": {"relaxation_and_ground_state": ["The learned potential PET-MAD, first guess at the structure, which DFT may not use (28 atoms): 17 s on 4 vCPUs (AMD EPYC).", "r²SCAN single point, 2 runs (28 atoms): 17 s (75 k-points, light settings) and 36 s (3×3×3 k-mesh, spin-polarised) on 4 vCPUs (Intel Xeon).", "r²SCAN single point, 3 runs (28 atoms): from 9 s (6×6×6 k-mesh) to 23 s (75 k-points, spin-polarised, light settings) on 16 vCPUs, summing to 48 s.", "r²SCAN relaxation (28 atoms, 5×5×5 k-mesh, 5 steps): 21 s on 16 vCPUs (Intel Xeon).", "r²SCAN single point with band energies (28 atoms, 5×5×5 k-mesh, bands at 59 k-points): 43 s on 16 vCPUs (Intel Xeon).", "Together these used 35 vCPU-minutes."]}}